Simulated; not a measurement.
{"formula": "ScMoC2", "space_group": "R-3m", "property": "Bader charges", "method": {"name": "r²SCAN, with Bader's analysis of the density", "program": "our DFT code", "known_error": "In our tests on over 100 crystals, our DFT code's and VASP's mean charges of an element differed by 0.01 e in the median, and by about 0.3 e at most, in perchlorates, where our DFT code's match a calculation with all the electrons."}, "notes": ["A Bader charge is not an oxidation state: in a salt it's usually smaller, and in an alloy it also counts how the atoms share the space.", "Our own script averages the atoms' charges, and gives any maximum of the density on a bond between two like atoms of a non-metal or metalloid to those atoms.", "Electrons between the atoms, as in an electride, count as an atom's unless the density has a maximum there."], "caution": "The crystal's structure or ground state is in some doubt; see the notes after the results.", "values": {"mean_charges_e": {"Sc": 1.7, "Mo": 1.58, "C": -1.64}, "mean_basin_volumes_Å3": {"Sc": 8.8, "Mo": 11.2, "C": 12.2}}, "structure": {"cell": {"a": 3.119, "c": 15.798}, "sites": [["Sc", "3a", 0, 0, 0], ["Mo", "3b", 0, 0, 0.5], ["C", "6c", 0, 0, 0.2442]], "relaxed_in": "r²SCAN", "starting_structure": "a calculated one from the Alexandria database"}, "ground_state": {"method": "r²SCAN", "program": "our DFT code", "energy_above_hull_meV_per_atom": 17, "magnetic_order": "none"}, "notes_on_the_results": {"notes": ["The remaining notes are on the crystal's structure and ground state.", "Another structure of this formula, one built by analogy with a form of ScCrC₂, in space group P6_3/mmc, lies 11 meV per atom below the crystal."]}, "run_times": {"this_property": ["Our DFT code, r²SCAN single point with Bader charges (4 atoms, 5,324 k-points): 14 s on 4 vCPUs (AMD EPYC)."]}}